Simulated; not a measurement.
{"material": "amorphous Ge₄₇Ag₁₇Te₃₁Se₅", "family": "selector and phase-change alloys", "design": {"base": "Ge", "second": "Se", "second_percent": 5, "third": "Te", "third_percent": 31, "fourth": "Ag", "fourth_percent": 17}, "nominal_atomic_percent": {"Ag": 17.0, "Ge": 47.0, "Se": 5.0, "Te": 31.0}, "method": "One cell of this glass, which learned potentials quenched from the melt and DFT then relaxed. One cell's values scatter about the glass's. The melts were cooled under a load, which was chosen to bring six trial glasses near their measured densities. So fast a quench leaves more disorder than a real glass has, and the composition may really crystallise or unmix. VASP then calculated the cells in r²SCAN+rVV10 at one k-point, without spin. A cell counts as relaxed if no force is over 0.15 eV/Å. A learned potential proposes how the ions follow a strain or a field, and directions in which it slides are pinned. That can leave one cell's modulus a fifth too high. The moduli are Voigt's averages, an upper bound. Neighbours are counted within 0.4 Å of the sum of their covalent radii but not across four-membered rings, and their means are over the atoms. The mean bond length averages each kind of bond's median. The formation energy is from the elements' crystals and molecules, whose runs had their own cutoff and k-meshes, with no correction. The electrons' responses are plain r²SCAN's. The spectrum is of independent electrons on a finer mesh, with the empty bands raised by HSE06's shift. Tauc's line is fitted where α is 100,000 to 400,000 per cm. The index is at 1550 nm, from that spectrum alone. The index leaves out the defects' absorption, below the Tauc gap or under 0.25 eV in r²SCAN. A nearly gapless cell's index can be a fifth from the others'.", "check_against_measurements": {"summary": "Against measurements on chalcogenide films and glasses, this method's mean error, and its root-mean-square error in a change, were: density 3% low and 4% (32 cases, and 1 with no value); Young's modulus 14% low and 20% (32 cases); index 7% high and 11% (18 cases); dielectric constant κ 4% high and 24% (8 cases, and 2 with no value); Tauc gap 22% low and 29% (27 cases). Over amorphous materials of all sorts, they were 1% high and 2% for 50 bond lengths, and 1% high and 13% for 53 coordination numbers. Between like materials the Tauc gap did no better than predicting no change. There were too few cases to judge dielectric constant κ. No formation energy or thermal conductivity was compared.", "properties": {"density": {"bar": "met", "least_change_taken_as_resolved": "10%"}, "Young's modulus": {"bar": "missed, with an error in a change of 20%, against a bar of 13% and 44% for predicting no change", "least_change_taken_as_resolved": "22%"}, "refractive index": {"bar": "missed, with an error in a change of 11%, against a bar of 3.5% and 22% for predicting no change", "least_change_taken_as_resolved": "13%"}, "mean bond length": {"bar": "missed, with an error in a change of 2.7% among films, against a bar of 2% and 22% for predicting no change", "least_change_taken_as_resolved": "4%"}, "mean coordination number": {"bar": "missed, with an error in a change of 13% (15% among films), against a bar of 10% and 69% for predicting no change", "least_change_taken_as_resolved": "17%"}}, "failed": {"Tauc gap, between like materials": "an error in a change of 29%, against a bar of 9% and 24% for predicting no change"}}, "atoms_in_the_cell": {"Ag": 16, "Ge": 45, "Se": 5, "Te": 30}, "density_g_per_cm3": 6.075, "youngs_modulus_gpa": 41.328, "mean_coordination": 4.021, "mean_bond_length_angstrom": 2.706, "formation_energy_ev_per_atom": 0.08, "refractive_index": 5.092, "bulk_modulus_gpa": 33.641, "shear_modulus_gpa": 15.954, "hse06_gap_between_levels_at_gamma_ev": 0.397, "failures": ["It gave no response to a field. Its gap in r²SCAN is under 0.25 eV, which is too narrow for a finite field."], "structure_from_the_learned_potential": {"cubic_cell_side_angstrom": 13.515, "positions_angstrom": {"Ag": [[3.471, 12.682, 7.145], [5.963, 4.928, 7.107], [0.302, 9.392, 5.309], [2.79, 1.99, 12.994], [3.031, 5.125, 7.015], [7.204, 6.348, 5.058], [6.792, 10.531, 13.254], [10.906, 12.331, 13.234], [11.102, 7.729, 5.371], [11.717, 5.004, 4.797], [5.306, 12.944, 5.027], [3.08, 0.694, 3.749], [7.26, 3.936, 0.39], [10.437, 8.804, 7.978], [2.871, 3.354, 4.79], [12.08, 1.513, 2.704]], "Ge": [[5.163, 8.943, 5.703], [8.228, 10.329, 3.752], [6.578, 4.962, 9.547], [12.303, 10.727, 1.721], [0.22, 5.579, 3.268], [10.137, 12.986, 9.789], [11.778, 8.789, 11.128], [2.725, 5.465, 9.655], [1.362, 13.388, 9.436], [2.575, 1.554, 7.982], [6.335, 12.418, 7.424], [1.65, 8.515, 12.376], [3.078, 6.027, 0.385], [6.813, 8.338, 1.044], [3.238, 9.414, 9.305], [5.019, 4.847, 4.72], [3.382, 3.705, 1.241], [7.916, 1.644, 4.824], [4.175, 1.546, 6.021], [1.236, 10.962, 9.499], [6.411, 2.407, 6.779], [12.507, 0.416, 10.232], [1.028, 3.409, 7.338], [13.337, 12.885, 2.551], [6.735, 0.963, 8.775], [5.952, 8.281, 8.124], [12.342, 4.898, 11.234], [10.701, 6.458, 9.813], [0.825, 6.956, 1.192], [4.218, 7.099, 4.25], [4.156, 6.075, 11.601], [7.945, 1.164, 0.886], [9.222, 4.848, 1.952], [8.245, 0.777, 10.805], [3.411, 10.748, 1.325], [4.443, 1.613, 9.631], [5.571, 3.966, 2.403], [10.757, 3.244, 7.175], [7.866, 7.958, 3.262], [9.348, 10.571, 9.552], [10.864, 12.343, 5.397], [11.238, 3.017, 12.508], [12.823, 13.062, 6.807], [8.806, 2.842, 12.11], [10.015, 0.499, 3.805]], "Se": [[7.722, 6.52, 13.263], [1.416, 3.497, 2.695], [12.488, 0.911, 12.644], [11.474, 10.218, 4.065], [4.417, 7.701, 1.799]], "Te": [[1.139, 9.404, 2.183], [1.226, 7.642, 9.711], [5.578, 10.68, 3.636], [3.294, 13.437, 11.274], [12.567, 2.885, 9.189], [9.585, 10.094, 12.179], [1.387, 4.237, 11.695], [11.628, 3.831, 1.425], [2.936, 10.031, 6.662], [12.105, 6.27, 7.499], [12.161, 7.007, 13.167], [0.098, 10.751, 11.918], [6.459, 7.286, 10.892], [12.836, 2.434, 5.468], [8.717, 10.995, 6.256], [5.241, 3.551, 11.538], [12.77, 10.46, 7.842], [1.665, 6.889, 5.137], [1.075, 12.396, 4.816], [9.752, 0.71, 7.507], [8.244, 7.093, 7.524], [6.592, 10.64, 9.417], [6.041, 1.351, 2.863], [9.005, 12.344, 2.042], [2.135, 13.285, 1.281], [9.077, 4.14, 9.763], [8.959, 4.114, 4.533], [6.574, 13.233, 12.603], [10.3, 7.222, 2.72], [3.952, 9.898, 12.303]]}}, "structure_relaxed_by_dft": {"cubic_cell_side_angstrom": 13.607, "positions_angstrom": {"Ag": [[3.351, 12.985, 6.926], [6.125, 5.101, 7.169], [0.539, 9.622, 4.909], [3.07, 1.788, 13.436], [3.191, 5.131, 7.157], [7.377, 6.27, 4.976], [6.712, 10.556, 13.213], [10.969, 12.286, 13.375], [10.388, 7.134, 5.565], [11.98, 4.866, 4.614], [5.628, 13.377, 5.269], [3.134, 0.7, 4.168], [7.387, 4.109, 0.609], [10.383, 8.964, 7.952], [2.702, 3.47, 4.902], [12.194, 1.578, 2.883]], "Ge": [[5.266, 9.206, 5.745], [8.102, 10.353, 3.648], [6.482, 4.657, 9.647], [12.59, 11.107, 1.586], [0.347, 5.711, 3.247], [10.004, 13.117, 9.905], [11.703, 8.842, 11.126], [3.021, 5.72, 9.708], [1.256, 13.41, 9.509], [2.547, 1.605, 8.305], [7.103, 12.934, 7.342], [1.427, 8.465, 12.131], [2.886, 5.843, 0.001], [6.766, 8.38, 0.958], [3.158, 9.523, 9.117], [4.902, 5.0, 4.891], [3.545, 3.807, 1.317], [7.962, 1.55, 5.021], [4.077, 1.832, 6.289], [1.121, 10.972, 9.331], [6.367, 2.55, 6.979], [12.468, 0.31, 10.371], [1.075, 3.488, 7.645], [0.06, 13.187, 2.514], [6.606, 1.096, 9.045], [5.904, 8.479, 8.271], [12.45, 4.864, 11.391], [10.702, 6.308, 9.98], [0.93, 7.051, 1.16], [4.318, 7.34, 4.31], [4.262, 6.838, 11.655], [8.04, 1.096, 0.998], [9.353, 4.686, 2.218], [8.188, 0.884, 11.032], [3.87, 10.336, 1.219], [4.349, 1.508, 10.021], [5.655, 4.275, 2.614], [10.916, 3.389, 7.187], [7.795, 7.956, 3.152], [9.31, 10.685, 9.59], [11.011, 12.192, 5.224], [11.281, 3.014, 12.691], [12.686, 12.856, 6.949], [8.8, 2.997, 12.306], [10.081, 0.454, 3.857]], "Se": [[7.661, 6.573, 13.336], [1.479, 3.593, 2.619], [12.464, 0.844, 12.777], [11.725, 10.27, 3.778], [4.402, 7.769, 1.814]], "Te": [[1.268, 9.619, 1.906], [1.224, 7.643, 9.393], [5.522, 11.036, 3.792], [3.077, 13.314, 11.475], [12.559, 2.817, 9.419], [9.542, 10.197, 12.219], [1.55, 4.31, 11.654], [11.829, 3.871, 1.5], [3.016, 10.3, 6.525], [11.953, 6.093, 7.56], [12.308, 7.117, 13.266], [0.04, 10.765, 11.769], [6.784, 7.154, 10.714], [13.051, 2.42, 5.697], [8.988, 10.738, 6.103], [5.053, 3.511, 11.739], [12.911, 10.169, 7.608], [1.747, 7.045, 5.109], [0.93, 12.537, 4.944], [9.677, 0.551, 7.527], [8.1, 7.14, 7.587], [6.62, 10.985, 9.259], [6.141, 1.583, 2.949], [9.078, 12.372, 2.045], [2.582, 13.316, 1.647], [9.106, 3.999, 9.803], [9.198, 4.012, 4.842], [6.548, 13.314, 12.784], [10.302, 7.208, 2.817], [4.08, 9.568, 11.961]]}}, "run_times": ["melt and quench on the learned potential PET-MAD-S 1.6 (with VASP's single points, to correct its pressure), 6 runs (96 to 104 atoms): 4,524 to 7,435 s each on 4 vCPUs (AMD EPYC).", "r²SCAN+rVV10 relaxation in VASP, 6 runs (96 to 104 atoms): 694 to 2,721 s each on 16 vCPUs (AMD EPYC, Intel Xeon).", "a step, with no result, 4 runs: 97 to 210 s each on 16 vCPUs (AMD EPYC).", "r²SCAN+rVV10 elastic constants in VASP, 6 runs (96 to 104 atoms): 829 to 1,594 s each on 16 vCPUs (AMD EPYC, Intel Xeon).", "HSE06 levels in VASP, 4 runs (96 to 104 atoms): 153 to 287 s each on 16 vCPUs (AMD EPYC, Intel Xeon).", "r²SCAN optical spectrum in VASP, 4 runs (96 to 104 atoms): 574 to 862 s each on 16 vCPUs (AMD EPYC, Intel Xeon)."]}